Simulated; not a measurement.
{"formula": "Ba2ScGeO6", "space_group": "Fm-3m", "property": "magnetic ground state among collinear orders", "method": {"name": "r²SCAN", "program": "dft", "known_error": "On oxides and halides that come out as metals without a U in our tests, it told rightly whether a magnet has a net moment or is an antiferromagnet in 25 of 44, and gave moments to 32 of 38 that have no magnetic order. Its competing phases and elements may have used any of our builds. Put on one zero, their energies agreed within 0.13 meV per atom in nine of ten, but about one magnetic run in fifty ended in another state."}, "notes": ["The moments are spins alone, and a site's is that within a sphere whose radius is about 0.4 of its atom's shortest bond.", "r²SCAN can give a metal moments that are too large, or that the real one lacks, and can choose the wrong order."], "caution": "Some of these results are doubtful; see the notes after them.", "structure": {"cell": {"a": 8.074}, "sites": [["Ba", "8c", 0.25, 0.25, 0.25], ["Sc", "4a", 0, 0, 0], ["Ge", "4b", 0.5, 0.5, 0.5], ["O", "24e", 0.2624, 0, 0]], "relaxed_in": "r²SCAN", "starting_structure": "a calculated one from the Alexandria database"}, "values": {"magnetic_order": "ferromagnetic", "kind_of_order_is_decided_in_this_method": true, "net_moment_μB_per_formula_unit": 1.0, "magnetisation_T": 0.089, "site_moments_μB": {"O": 0.16}, "spin_polarisation_at_fermi_level_percent": -99, "whole_band_gap_of_the_insulating_spin_eV": 5.12, "list_of_orders": [{"order": "parallel spins", "energy_meV_per_magnetic_atom": 0}, {"order": "no moments", "energy_meV_per_magnetic_atom": 7.2}]}, "ground_state": {"method": "r²SCAN", "program": "dft", "energy_above_hull_meV_per_atom": 87}, "notes_on_the_results": {"notes": ["By their coarse meshes of k-points, the list's energies can be several meV off.", "The polarisation is averaged over about 0.1 eV, and is negative since it favours the minority spin.", "This is the lowest state found from eight collinear starts. The list's distances and energies, per O, are from rougher runs with fewer k-points, on the structure relaxed from parallel spins. With the full k-points, and relaxed only where that promised a gain, the best other state lies 6.6 meV per O higher.", "It is a half-metal, with its gap in the majority spin. The crystal's carriers and moments are those of holes in its anions' p bands. A functional without exact exchange spreads such holes too far, and so can a hybrid on the same symmetric structure. A real crystal would probably trap them, on single anions or in bonds between two, and not be a magnetic metal."]}}